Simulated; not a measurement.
{"formula": "C5HF4N", "space_group": "Pnma", "property": "relaxed structure and formation energy", "method": {"name": "r²SCAN+rVV10", "program": "dft", "known_error": "On molecular and organic crystals with hydrogen in our tests, none with a Hubbard U, it put 14 formation energies 0.1 eV per atom below their measured enthalpies, and made volumes 5% too small, on average. Its competing phases and elements may have used any of our builds. Put on one zero, their energies agreed within 0.13 meV per atom in nine of ten, but about one magnetic run in fifty ended in another state."}, "notes": ["A learned potential took the relaxation's first steps, and DFT finished it. No distortion of lower symmetry was looked for, except any that an order of spins or orbitals brings, so the crystal may be unstable against one.", "The hull is built from a list of measured and predicted phases of these elements, in the same method. Most of those were relaxed by a learned potential and then loosely by DFT, which in a few left the potential's cell as it was.", "The cohesive energy is relative to free atoms, and not to free molecules.", "An organic compound can lie far above the hull and still keep, since its bonds change only over high barriers.", "The groups are judged by their atoms' distances, and leave out bonds to metals.", "A label such as C1 counts that element's sites, in the structure's order.", "The formation energy is relative to graphite, H₂ molecules, N₂ molecules and F₂ molecules.", "Our list of phases has no other structure of this formula, so none was compared.", "In a crystal of molecules, the gap in r²SCAN+rVV10 was typically 35 to 45% narrower than by G₀W₀ in our tests."], "values": {"formation_energy_eV_per_atom": -0.723, "energy_above_hull_meV_per_atom": 287, "cohesive_energy_eV_per_atom": 5.2, "band_gap_eV": 3.94, "gap_is_direct": true, "least_direct_gap_eV": 3.94, "density_g_per_cm3": 2.06, "volume_Å3_per_atom": 11.07, "magnetic_order": "none", "covalent_groups_of_non_metals_per_formula_unit": {"C5HF4N": 1}, "dimensions_of_bonding": 0, "is_polar": false, "nearest_neighbours_Å": {"C–H": 1.08, "C–N": 1.31, "C–F": 1.34}, "neighbours": {"C1": "1 H at 1.08 Å and 2 C at 1.38 Å (C–C–C 117°)", "C2": "1 N at 1.31 Å, 1 F at 1.34 Å and 1 C at 1.39 Å", "C3": "1 F at 1.34 Å and 2 C at 1.38 and 1.39 Å", "H": "1 C at 1.08 Å", "N": "2 C at 1.31 Å (118° apart)", "F1 and F2": "1 C at 1.34 Å"}, "lowest_mixture_of_other_formulas": [{"formula": "CF4", "space_group": "C2/c", "share_of_atoms": 0.39, "formation_energy_eV_per_atom": -2.036, "structure_is_from": "the Materials Project"}, {"formula": "C", "share_of_atoms": 0.377}, {"formula": "NH4(HF)3F", "space_group": "R3c", "share_of_atoms": 0.156, "formation_energy_eV_per_atom": -1.365, "structure_is_from": "the Materials Project"}, {"formula": "N2", "space_group": "P4_2/mnm", "share_of_atoms": 0.078, "formation_energy_eV_per_atom": -0.047, "structure_is_from": "the Materials Project"}], "energy_above_that_mixture_meV_per_atom": 287}, "measured": ["Measured at 100 K: a = 6.680 Å, b = 7.649 Å and c = 10.213 Å (Stammler et al., CrystEngComm, 2013; COD 7209819). The relaxed volume is 6.6% smaller. In the measured cell, the relaxed fractional coordinates put every atom but H within 0.06 Å of its measured place, and every H within 0.18 Å. A measured place of H is often rough, above all where it was found with X-rays, which hardly see H and put it too near the atom that it is bonded to.", "Measured: volume 11.86 Å³/atom (100 K, diffraction)."], "structure": {"cell": {"a": 6.477, "b": 7.571, "c": 9.935}, "sites": [["C", "4c", 0.2082, 0.25, 0.0119], ["C", "8d", 0.1048, 0.602, 0.3389], ["C", "8d", 0.2286, 0.5943, 0.4525], ["H", "4c", 0.1115, 0.25, 0.1005], ["N", "4c", 0.4563, 0.25, 0.7842], ["F", "8d", 0.0396, 0.0481, 0.2821], ["F", "8d", 0.215, 0.562, 1.0031]], "relaxed_in": "r²SCAN+rVV10", "before_relaxation": {"source": "a measured one from the Crystallography Open Database", "space_group": "Pnma", "cell": {"a": 6.68, "b": 7.649, "c": 10.213}, "sites": [["C", "4c", 0.21, 0.25, 0.0075], ["C", "8d", 0.108, 0.6034, 0.3386], ["C", "8d", 0.2282, 0.5959, 0.4493], ["H", "4c", 0.1256, 0.25, 0.0857], ["N", "4c", 0.452, 0.25, 0.7845], ["F", "8d", 0.0448, 0.0454, 0.2832], ["F", "8d", 0.2179, 0.5591, 0.999]]}}, "notes_on_the_results": {"notes": ["Its volume ends 7% smaller than in the measured structure from which it began. The calculation leaves out thermal and zero-point expansion.", "The strongest bonds, judged by their lengths, form separate C₅HNF₄ groups, and the shortest contact between those is H–F at 2.41 Å. Between atoms other than H it is F–F at 2.85 Å.", "The relaxed crystal is itself among the listed phases, and the Materials Project or the COD lists a sample in its space group.", "No moments survive from a start with parallel spins.", "The band gap is direct, at Γ."]}, "run_times": {"relaxation_and_ground_state": ["The learned potential PET-MAD, first guess at the structure, which DFT may not use (44 atoms): 15 s on 4 vCPUs (AMD EPYC).", "r²SCAN+rVV10 single point (44 atoms, 24 k-points, spin-polarised): 13 s on 16 vCPUs (AMD EPYC).", "r²SCAN+rVV10 relaxation, 2 runs (44 atoms): 13 s (80 k-points, 2 steps) and 24 s (24 k-points, 13 steps) on 16 vCPUs (AMD EPYC).", "r²SCAN+rVV10 single point with band energies, 2 runs (44 atoms, 24 k-points): 7 s (bands at 4 k-points) and 18 s (bands at 57 k-points) on 16 vCPUs (AMD EPYC).", "Together these used 21 vCPU-minutes."]}}